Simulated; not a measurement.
{"formula": "Sr3BiFe2O9", "space_group": "P-3m1", "property": "relaxed structure and formation energy", "method": {"name": "r²SCAN+U (U = 2.5 eV on Fe)", "program": "dft", "known_error": "On oxides and halides with a U in our tests, it missed measured formation enthalpies by 0.03 eV per atom and volumes by 1% on average. Its competing phases and elements may have used any of our builds. Put on one zero, their energies agreed within 0.13 meV per atom in nine of ten, but about one magnetic run in fifty ended in another state."}, "notes": ["A learned potential took the relaxation's first steps, and DFT finished it. No distortion of lower symmetry was looked for, except any that an order of spins or orbitals brings, so the crystal may be unstable against one.", "The values with spin–orbit coupling rest on a further run, with no atom moved and the spins started along c. All the others leave it out. In our tests on four compounds of Pb, formation energies lay 0.12 eV per atom below measured enthalpies on average without the coupling, and 0.03 below with it.", "The hull is built from a list of measured and predicted phases of these elements, in the same method. Most of those were relaxed by a learned potential and then loosely by DFT, which in a few left the potential's cell as it was.", "The energies of the metals with a U, and of O₂, F₂ and Cl₂, each have a shift that is fitted to measured formation enthalpies.", "The states at the Fermi level are averaged over about 0.1 eV.", "A label such as Sr1 counts that element's sites, in the structure's order.", "The formation energy is relative to fcc Sr (ferromagnetic in r²SCAN, unlike the real metal; the moments lower that metal by about 8 meV per Sr atom), rhombohedral Bi, Fe's fitted energy and O₂'s fitted energy.", "Our list of phases has no other structure of this formula, so none was compared.", "r²SCAN+U can choose the wrong magnetic order, or give one to a crystal that really has none."], "caution": "Some of these results are doubtful; see the notes after them.", "structure": {"cell": {"a": 5.624, "c": 6.947}, "sites": [["Sr", "1a", 0, 0, 0], ["Sr", "2d", "1/3", "2/3", 0.3163], ["Bi", "1b", 0, 0, 0.5], ["Fe", "2d", "1/3", "2/3", 0.8438], ["O", "3e", 0.5, 0, 0], ["O", "6i", 0.1711, 0.8289, 0.676]], "relaxed_in": "r²SCAN+U (U = 2.5 eV on Fe)", "before_relaxation": {"source": "a calculated one from the Alexandria database", "space_group": "P-3m1", "cell": {"a": 5.701, "c": 7.047}, "sites": [["Sr", "1a", 0, 0, 0], ["Sr", "2d", "1/3", "2/3", 0.315], ["Bi", "1b", 0, 0, 0.5], ["Fe", "2d", "1/3", "2/3", 0.844], ["O", "3e", 0.5, 0, 0], ["O", "6i", 0.1709, 0.8291, 0.6766]]}}, "values": {"formation_energy_eV_per_atom": -2.166, "energy_above_hull_meV_per_atom": 37, "band_gap_eV": 0.0, "states_at_fermi_level_per_eV_per_atom": 0.06, "unenhanced_sommerfeld_coefficient_mJ_per_K2_per_mol_of_atoms": 0.15, "density_g_per_cm3": 6.35, "volume_Å3_per_atom": 12.69, "magnetic_order": "antiferromagnetic", "kind_of_order_is_decided_in_this_method": true, "net_moment_μB_per_formula_unit": 0.0, "formation_energy_with_spin_orbit_eV_per_atom": -2.135, "band_gap_with_spin_orbit_eV": 0.0, "states_at_fermi_level_with_spin_orbit_per_eV_per_atom": 0.07, "dimensions_of_bonding": 3, "is_polar": false, "nearest_neighbours_Å": {"Fe–O": 1.95, "Bi–O": 2.07, "Sr–O": 2.73}, "neighbours": {"Sr1": "12 O (6 at 2.80 and 6 at 2.81 Å) [SrO₁₂ cuboctahedron]", "Sr2": "12 O (3 at 2.73, 6 at 2.81 and 3 at 2.96 Å) [SrO₁₂ cuboctahedron]", "Bi": "6 O at 2.07 Å [BiO₆ octahedron]", "Fe": "6 O (3 at 1.95 and 3 at 1.96 Å) [FeO₆ octahedron]", "O1": "2 Fe at 1.95 Å (180° apart) and 4 Sr (2 at 2.73 and 2 at 2.81 Å)", "O2": "1 Fe at 1.96 Å, 1 Bi at 2.07 Å (Fe–O–Bi 180°) and 4 Sr (1 at 2.80, 2 at 2.81 and 1 at 2.96 Å)"}, "shortest_distances_of_other_pairs_Å": {"Sr–Fe": 3.28, "Sr–Bi": 3.47, "Fe–Fe": 3.91, "Sr–Sr": 3.92}, "lowest_mixture_of_other_formulas": [{"formula": "Sr2BiFeO6", "space_group": "P2_1/c", "share_of_atoms": 0.667, "formation_energy_eV_per_atom": -2.186, "structure_is_from": "Alexandria"}, {"formula": "SrFeO3", "space_group": "Pm-3m", "share_of_atoms": 0.333, "formation_energy_eV_per_atom": -2.236, "structure_is_from": "the Materials Project"}], "energy_above_that_mixture_meV_per_atom": 37}, "notes_on_the_results": {"notes": ["Through its 12 O, Sr1 shares faces with 6 Sr, 2 Bi and 6 Fe, and corners with 12 Sr. Through its 12 O, Sr2 shares faces with 6 Sr, 3 Bi and 5 Fe, and corners with 12 Sr. Through its 6 O, Bi shares faces with 8 Sr, and corners with 6 Fe. Through its 6 O, Fe shares faces with 8 Sr, and corners with 3 Bi and 3 Fe (Fe–O–Fe 180°).", "The Fe ions lie on a symmetry axis and, by a rough count from the net moment, may have their d level partly filled, and no run started from a Jahn–Teller distortion that alternates from ion to ion. So r²SCAN+U could have missed a gap that needs such a distortion, or an order of the orbitals or charges.", "Occupations of the d shells' natural orbitals, out of 1 for each spin, with U = 2.5 eV on Fe: Fe, majority 1.00 × 3, 0.92 × 2 and minority 0.27 × 2, 0.13 × 3.", "The electrons with a U may settle in several states, and this is the lowest that a search found in this cell.", "Its Fermi level lies about 0.5 eV below a gap of about 0.8 eV, with 2 holes between them for every 30 atoms.", "The crystal comes out as a metal with its U, which suits insulators: a U favours moments, and an order of charges or orbitals that would open a gap can be missed."]}, "run_times": {"relaxation_and_ground_state": ["The learned potential PET-OMat, first guess at the structure, which DFT may not use (15 atoms): 8 s on 4 vCPUs (Intel Xeon).", "r²SCAN+U single point, 8 runs: from 12 s (15 atoms, 4×4×4 k-mesh, spin-polarised) to 26 s (15 atoms, 144 k-points, spin-polarised, light settings) on 4 vCPUs (AMD EPYC), summing to 2.2 min.", "r²SCAN+U single point, 9 runs (spin-polarised): from 11 s (30 atoms, 72 k-points, light settings) to 63 s (30 atoms, 432 k-points) on 16 vCPUs (AMD EPYC), summing to 3.3 min.", "r²SCAN+U search for the lowest filling of the orbitals, 2 runs (spin-polarised, light settings): 14 s (30 atoms, 9 k-points) and 45 s (15 atoms, 18 k-points) on 4 vCPUs (AMD EPYC).", "r²SCAN+U relaxation, 3 runs (spin-polarised): from 18 s (15 atoms, 243 k-points, 6 steps) to 51 s (30 atoms, 120 k-points, 8 steps) on 16 vCPUs (AMD EPYC), summing to 98 s.", "r²SCAN+U single point with band energies (30 atoms, 432 k-points, bands at 69 k-points, spin-polarised): 48 s on 16 vCPUs (AMD EPYC).", "r²SCAN+U single point with density of states (30 atoms, 75 k-points, 600-point k-mesh for the density of states, spin-polarised): 36 s on 16 vCPUs (AMD EPYC).", "r²SCAN+U+SOC single point with density of states (30 atoms, 75 k-points, 600-point k-mesh for the density of states): 1.8 min on 16 vCPUs (AMD EPYC).", "Together these used 2.4 vCPU-hours."]}}